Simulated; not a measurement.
{"formula": "Cs4CdSb2Cl12", "space_group": "R-3m", "property": "Seebeck coefficient against doping and temperature", "of": {"carriers": "electrons"}, "method": {"name": "Boltzmann equation at a constant relaxation time, on HSE06's bands with spin–orbit coupling, as our own script fitted them to its levels and r²SCAN's", "program": "The DFT code and BoltzTraP2 26.3.1", "known_error": "In our only tests with gaps over 1 eV in r²SCAN, on three oxides and TiCoSb, whose gaps reach 2.2 eV, it fell short of all 14 measured coefficients, typically by a third. Our checks add no k-points between the lines that a note describes, so a value can occasionally be off by several times what they show, above all where many bands cross near an edge, as in a supercell."}, "notes": ["Each mass is that of one parabolic band with as many electrons and the same conductivity or Seebeck coefficient.", "The values without an axis are for grains of all orientations side by side.", "While one sign of carrier conducts, the coefficient depends on how the relaxation time changes with energy, and not on its length. The second set of values has scattering in proportion to the density of states, which in doped crystals missed measurements by more, nearly always falling short, and sometimes had the wrong sign.", "The highest power factor is sought among the dopings of 10¹⁷ to 10²¹ per cm³ that give the coefficient the carriers' own sign, and leave the Fermi level within 0.5 eV of the gap.", "Doping only moves the Fermi level in the static crystal's bands, which is crude at 10²¹ per cm³. Phonon drag and polarons are left out, and whether the crystal can be so doped or so heated isn't calculated.", "The remaining notes are on the crystal's structure and ground state.", "The gap of a halide in r²SCAN+rVV10 is typically 25 to 35% too narrow, by our tests."], "structure": {"cell": {"a": 7.505, "c": 36.646}, "sites": [["Cs", "6c", 0, 0, 0.1237], ["Cs", "6c", 0, 0, 0.3744], ["Cd", "3a", 0, 0, 0], ["Sb", "6c", 0, 0, 0.2446], ["Cl", "18h", 0.1601, 0.8399, 0.2071], ["Cl", "18h", 0.1621, 0.8379, 0.9586]], "relaxed_in": "r²SCAN+rVV10", "starting_structure": "a calculated one from the Open Quantum Materials Database"}, "values": {"net_doping_per_cm3": [1e+18, 1e+19, 1e+20, 1e+21], "seebeck_coefficient_microvolt_per_K": {"300 K": [-505, -309, -133, -16], "600 K": [-591, -394, -202, -29], "900 K": [-632, -434, -237, -42]}, "seebeck_coefficient_with_scattering_by_density_of_states_microvolt_per_K": {"300 K": [-452, -258, -87, 37], "600 K": [-535, -337, -147, 21], "900 K": [-581, -383, -188, -3]}, "seebeck_coefficient_by_axis_microvolt_per_K": {"a": {"300 K": [-504, -308, -132, -13], "600 K": [-590, -392, -200, -27], "900 K": [-630, -432, -235, -40]}, "c": {"300 K": [-506, -310, -134, -20], "600 K": [-594, -396, -205, -32], "900 K": [-634, -436, -240, -44]}}, "conductivity_over_relaxation_time_1e18_per_ohm_m_s": {"300 K": [0.05, 0.5, 4.7, 25], "600 K": [0.041, 0.41, 3.8, 20], "900 K": [0.031, 0.31, 2.9, 16]}, "conductivity_over_relaxation_time_by_axis_1e18_per_ohm_m_s": {"a": {"300 K": [0.046, 0.46, 4.3, 22], "600 K": [0.038, 0.37, 3.5, 18], "900 K": [0.028, 0.28, 2.6, 14]}, "c": {"300 K": [0.058, 0.58, 5.5, 31], "600 K": [0.048, 0.48, 4.5, 25], "900 K": [0.037, 0.37, 3.5, 20]}}, "fermi_level_above_the_conduction_band_bottom_eV": {"300 K": [-0.09, -0.02, 0.06, 0.24], "600 K": [-0.24, -0.12, 0.02, 0.22], "900 K": [-0.41, -0.23, -0.04, 0.21]}, "conductivity_mass_in_electron_masses": {"300 K": [0.56, 0.57, 0.6, 1.1], "600 K": [0.69, 0.69, 0.74, 1.4], "900 K": [0.91, 0.91, 0.97, 1.7]}, "seebeck_mass_in_electron_masses": {"300 K": [1.1, 1.1, 1.1, 0.54], "600 K": [1.1, 1.1, 1.1, 0.48], "900 K": [0.97, 0.97, 0.94, 0.47]}, "highest_power_factor_over_relaxation_time_1e10_W_per_m_K2_s": {"300 K": 8.3, "600 K": 16, "900 K": 18}, "doping_at_that_power_factor_per_cm3": {"300 K": 9e+19, "600 K": 1e+20, "900 K": 2e+20}, "seebeck_coefficient_at_that_power_factor_microvolt_per_K": {"300 K": -143, "600 K": -172, "900 K": -189}, "gap_of_these_bands_eV": 3.2}, "ground_state": {"method": "r²SCAN+rVV10", "program": "dft", "energy_above_hull_meV_per_atom": 0, "magnetic_order": "none"}, "notes_on_the_results": {"notes": ["The bands are r²SCAN's, corrected by a fit to HSE06's own levels at 34 k-points. Near the edges the fit misses a point that is left out of it by about 1 meV, on average.", "The bands have a gap of 3.20 eV, against a gap of 2.69 eV in r²SCAN with spin–orbit coupling.", "The sums count the calculated bands' states within 1.2 eV of the band edges, with BoltzTraP2's limit on the Fermi function's argument (fd._FD_XMAX) set to 60. For the second set, our script finds the mean squared velocity at each energy in bins of 0.005 meV, on up to eight randomly shifted k-meshes.", "BoltzTraP2 interpolated the bands from 1,134 k-points that symmetry leaves distinct, and misses further points near the edges by about 1 meV. The crystal's lattice planes lie up to 12.2 Å apart, so each k-point near a band edge was put on a line of 16 across the zone, at right angles to those planes. As a check, the sums were repeated with lines of half as many, and with a Fourier series that is smoother from one line to the next, each time with other random shifts. That changes the given tables of Seebeck coefficients and conductivities by 1% or less, with a coefficient's size taken as at least 86 μV/K and at most 500."]}, "run_times": {"this_property": ["r²SCAN single point, 2 runs (19 atoms): 12 s (25 k-points) and 17 s (64 k-points) on 4 vCPUs (AMD EPYC).", "r²SCAN single point with band energies (19 atoms, 25 k-points, bands at 26 k-points): 12 s on 16 vCPUs (AMD EPYC).", "r²SCAN single point with band energies (19 atoms, 25 k-points, bands at 5 k-points): 15 s on 4 vCPUs (AMD EPYC).", "r²SCAN+SOC single point with band energies, 6 runs (19 atoms, 25 k-points): from 19 s (bands at 4 k-points) to 1.7 min (bands at 73 k-points) on 16 vCPUs (Intel Xeon), summing to 5.2 min.", "Gaussian-process model of a hybrid's correction to the bands, 3 runs: 1 to 2 s each on 4 vCPUs (Intel Xeon), summing to 5 s.", "HSE06+SOC single point with band energies, 5 runs (19 atoms, 16 k-points, bands at 6 k-points, light settings): 2.2 to 5.1 min each on 32 vCPUs (Intel Xeon), summing to 18 min.", "r²SCAN+SOC single point with band energies, 11 runs (19 atoms, 25 k-points, bands at 89 k-points): 85 s to 5.6 min each on 16 vCPUs (Intel Xeon), summing to 33 min.", "BoltzTraP2, band interpolation and Boltzmann transport, 3 runs (19 atoms, 6 bands): from 10 s (574 irreducible k-points) to 17 s (1,134 irreducible k-points) on 4 vCPUs (Intel Xeon), summing to 38 s.", "Together these used 20 vCPU-hours."]}}